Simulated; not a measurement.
{"property": "adsorption energy", "adsorbate": "NH2", "adsorbate_name": "amino radical", "adsorbate_formula": "H2N", "surface": "bare Cu(110)", "series": ["Adsorption of NHx on bare Cu(110), changing the number of H", "Adsorption of the radicals CH3, NH2, OH and F on bare Cu(110), changing the element", "Adsorption of NH2 on bare Cu, changing the face"], "definition": "The energy of the slab with one adsorbate, less those of the relaxed clean slab and the free adsorbate, so that a negative one means binding. It has no zero-point, thermal or spin–orbit term.", "method": "Plane-wave PAW DFT, with a dipole correction and Gaussian smearing of 0.2 eV, extrapolated to none. r²SCAN+rVV10 relaxed the slabs at a cutoff of 570 eV with a shifted 2×2 mesh, and their energies are single points with a shifted 4×4 mesh. rev-vdW-DF2, vdW-DF2 and RPBE each relaxed the lowest structure and its references again, with no search of its own (so a looser form may be lower in it) and with the slab scaled to its own lattice, at 510 eV (570 for vdW-DF2). The free adsorbate is in a box, at Γ with 0.01 eV of smearing. The DFT code's cutoffs are the middle of a smooth edge, and its single points have its search for lower electronic states. The slab's runs have no spin, and that with the adsorbate was tested for a magnetic state.", "slab": "The slab was cut from the bulk crystal, with 6 atomic layers. The lowest 2 are held at the bulk's places. Its cell has 72 Cu, and one adsorbate on one side, which is 0.93 per nm².", "search": "The learned potential PET-MAD with D3 and another learned potential proposed poses from 208 starts and 24 further moves. DFT took a few steps in 10 trials, and went on to relax 2. The search was for the whole molecule, and didn't look for its reactions, whose products may lie much lower. Starts were put in contact, so a barrier may lie between the gas and a structure here.", "known_errors": "Against 21 measured energies of atoms, CH₃, CO and NO on late transition metals, most at a higher coverage than ours, r²SCAN+rVV10 failed our check. It missed them by 0.55 eV on average (23% of their mean), always binding too strongly, and changes between like cases by 0.14 eV (38%). The other methods' errors in the energies were 20% in rev-vdW-DF2, 8% in vdW-DF2 and 8% in RPBE. For CO and NO alone r²SCAN+rVV10's error was 51%, and it put CO on another site on 4 of 5 metals where it is measured on top. Against the RPA on its own structures, on Cu, Ru, Mo and TiN, r²SCAN+rVV10 bound molecules more strongly by 0.42 eV on average (44%, in 38 cases), and atoms and radicals by 0.45 eV (12%, in 17). rev-vdW-DF2 did so by 21% and 13%. In 70 random cases, two searches that were at least as thorough as this one differed by over 0.05 eV in five (by up to 1.2 eV, or about 50%), and in a sixth only one of them found a minimum with the molecule whole. So a lower structure is missed in a few per cent or more. In 25 cases, 1.3 to 2 times the area moved the energy by 0.02 eV on average (1%), and 0.19 at most. On ten metallic faces two more held layers moved CO's and O's energies by 0.06 eV on average (2%), and by 0.13 at most.", "adsorption_energy_eV": {"r²SCAN+rVV10": -3.08, "rev-vdW-DF2": -3.06, "vdW-DF2": -2.61, "RPBE": -2.55}, "agreement": "The 4 functionals agree on the sign. They span 0.53 eV, or 17% of r²SCAN+rVV10's value.", "in_r²SCAN+rVV10": {"geometry": {"about": "A bond here is a distance within 0.4 Å of the sum of two covalent radii, or 0.3 Å with H.", "binding": "Its N is bonded to 2 Cu of the surface.", "bonds_to_the_surface": {"adsorbate N (which had bonds to 2 H) to surface Cu": {"ang": [1.93, 1.93], "bond_index_ICOBI": [0.33, 0.33]}}, "height_of_its_lowest_N_over_the_outermost_Cu_ang": 1.55, "its_most_changed_bonds_free_and_adsorbed_ang": {"N–H": [[1.026, 1.014], [1.026, 1.014]]}, "angles_free_and_adsorbed_deg": {"at its bonded N": [[102.8], [108.3]]}, "largest_move_in_the_slab_but_for_H_ang": {"Cu": 0.12}, "shortest_distance_to_its_periodic_images_ang": 9.04}, "parts_of_the_energy_eV": {"straining_the_slab": 0.1, "straining_the_adsorbate": 0.03, "joining_the_two_in_those_shapes": -3.21}, "rVV10's_term_within_the_whole_eV": -0.13, "bader_charges_e": {"net_on_the_adsorbate's_atoms": -0.45, "at_its_closest_bonds_before_and_after": {"adsorbate N (which had bonds to 2 H)": [-0.67, -1.19], "surface Cu": [-0.01, 0.25]}}, "dipole_of_the_free_adsorbate_debye": 1.77, "work_function_clean_and_covered_eV": [4.53, 4.28], "d_band_centre_of_the_clean_site_from_the_fermi_level_eV": {"Cu": -2.44}, "moments_muB": {"free_adsorbate": 1.0, "clean_slab": 0.0, "slab_with_the_adsorbate": 0.0, "of_which_on_the_adsorbate_by_hirshfeld": 0.0}, "vibrations": {"about": "Harmonic and unscaled. The slab is fixed but for atoms bonded to the adsorbate (unless 6.5 or more times as heavy as their partner), so some modes are partly the slab's. The zero-point change is with all of it fixed. The adsorbed list has only modes with over 12% of their kinetic energy on the adsorbate. Modes against the surface are rough, and those under 100 cm⁻¹ aren't listed.", "free_per_cm": [3455, 3361, 1531], "adsorbed_per_cm": [3569, 3474, 1527, 653, 635, 569, 513, 395, 131], "change_of_zero_point_energy_on_adsorption_eV": 0.19}, "structure": {"about": "In Å, from the slab's nearest atom, with z along the outward normal.", "cell_ang": [[10.07, 0.0, 0.0], [0.0, 10.681, 0.0], [0.0, 0.0, 23.0]], "adsorbate": ["N -1.28 0.00 1.45", "H -1.28 -0.82 2.04", "H -1.28 0.82 2.04"], "nearest_atoms_of_the_slab": ["Cu 0.00 0.00 0.00", "Cu -2.56 0.00 0.00", "Cu -1.28 1.79 -1.29", "Cu -1.28 -1.79 -1.29", "Cu -0.02 -3.56 -0.13", "Cu -2.54 -3.56 -0.13", "Cu -0.02 3.56 -0.13", "Cu -2.54 3.56 -0.13", "Cu 1.23 -1.77 -1.26", "Cu -3.80 -1.77 -1.26"]}}, "as_the_other_functionals_relaxed_it": {"rev-vdW-DF2": {"lattice_longer_by_percent": 1.3, "bond_from_its_N_to_Cu_ang": 1.94}, "vdW-DF2": {"lattice_longer_by_percent": 5.4, "bond_from_its_N_to_Cu_ang": 2.0}, "RPBE": {"lattice_longer_by_percent": 3.2, "bond_from_its_N_to_Cu_ang": 1.97}}, "orbital_levels_from_the_vacuum_eV": {"about": "An empty level within 1.2 eV of the vacuum is left out.", "r²SCAN+rVV10": {"free_adsorbate": {"highest_filled": -7.51, "lowest_empty": -3.56}}}, "runs_below": "They are those on the slab with its adsorbate, and any that ran out of memory. The references' had like inputs, and are left out with their warnings. The first steps were stopped after six on purpose, which the DFT code can call a failure.", "run_times": ["relaxations with a learned potential, and not DFT (75 atoms): 21 s on one shared H100.", "search for poses with the learned potential PET-MAD-S 1.6.0 and D3 (75 atoms): 563 s on 16 vCPUs (AMD EPYC).", "r²SCAN+rVV10 first steps from several poses in the DFT code, 3 runs (75 atoms): 268 to 912 s each on 8 vCPUs (AMD EPYC, Intel Xeon).", "r²SCAN+rVV10 relaxation (75 atoms): 437 s on 8 vCPUs (Intel Xeon).", "r²SCAN+rVV10 forces at displaced structures, for vibrations, in the DFT code (75 atoms): 1,601 s on 8 vCPUs (AMD EPYC).", "r²SCAN+rVV10 single point (75 atoms): 571 s on 32 vCPUs (AMD EPYC).", "rev-vdW-DF2 relaxation (75 atoms): 98 s on 8 vCPUs (AMD EPYC).", "rev-vdW-DF2 single point (75 atoms): 148 s on 16 vCPUs (Intel Xeon).", "vdW-DF2 relaxation (75 atoms): 167 s on 8 vCPUs (AMD EPYC).", "vdW-DF2 single point (75 atoms): 104 s on 16 vCPUs (AMD EPYC).", "RPBE relaxation (75 atoms): 75 s on 8 vCPUs (AMD EPYC).", "RPBE single point (75 atoms): 130 s on 16 vCPUs (Intel Xeon)."]}